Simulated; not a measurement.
{"formula": "KNaWF6", "space_group": "P-31c", "property": "electric field gradients and quadrupole couplings", "method": {"name": "r²SCAN+U (U = 3 eV on W)", "program": "dft", "known_error": "In our tests on 74 crystals, none a known magnet or with a U, 83 quadrupole couplings lay typically 10% from the measured ones, but small ones can be far off, and in four salts with nearly degenerate d orbitals Fe's Mössbauer splittings were mostly 1.6 to 3 times too large."}, "notes": ["The gradients are for atoms at rest. Vzz is the tensor's principal value of largest size. A coupling is the size of eQVzz/h, for the isotope's tabulated quadrupole moment Q (Stone, IAEA, INDC(NDS)-0833, 2021).", "Spin–orbit coupling is left out, which can move the gradients at and beside W. In our tests it moved some heavy elements' by next to nothing, and Bi's in Bi₂Se₃ by over half.", "We haven't compared a gradient at W with measurement, so the known error doesn't cover it.", "The gradients are those of the magnetic state, whose order, uneven filling of the orbitals or slight distortion can give a site a gradient or an asymmetry that the structure's symmetry forbids. Where it makes a site's atoms differ, the largest is given. An NQR line leaves out the hyperfine field of that order, which would split it.", "The remaining notes are on the crystal's structure and ground state.", "The gap in r²SCAN+U may be too narrow, but a U on Mo or W can also open a gap in a crystal that is really a metal.", "The magnetic orders were compared without spin–orbit coupling, which is strong on W, and can change which is lowest.", "r²SCAN+U can choose the wrong magnetic order, or give one to a crystal that really has none."], "caution": "The crystal's structure or ground state is in some doubt; see the notes after the results.", "structure": {"cell": {"a": 5.709, "c": 11.029}, "sites": [["K", "2b", 0, 0, 0], ["Na", "2c", "1/3", "2/3", 0.25], ["W", "2d", "2/3", "1/3", 0.25], ["F", "12i", 0.0428, 0.3877, 0.6474]], "relaxed_in": "r²SCAN+U (U = 3 eV on W)", "starting_structure": "a calculated one from the Alexandria database"}, "values": {"sites": {"K": {"Vzz_1e21_V_per_m2": -0.61, "asymmetry": 0.0, "isotope": "39K", "quadrupole_coupling_size_MHz": 0.889, "highest_NQR_line_MHz": 0.444}, "Na": {"Vzz_1e21_V_per_m2": 0.39, "asymmetry": 0.0, "Vzz_axis": "along c", "isotope": "23Na", "quadrupole_coupling_size_MHz": 0.971, "highest_NQR_line_MHz": 0.486}, "W": {"Vzz_1e21_V_per_m2": 39.7, "asymmetry": 0.0}, "F": {"Vzz_1e21_V_per_m2": 7.95, "asymmetry": 0.43}}}, "ground_state": {"method": "r²SCAN+U", "program": "dft", "energy_above_hull_meV_per_atom": 24, "magnetic_order": "ferromagnetic", "kind_of_order_is_decided_in_this_method": false}, "notes_on_the_results": {"notes": ["The remaining notes are on the crystal's structure and ground state.", "The lowest calculated mixture of competing phases rests on the fitted energy of W, with which that metal's compounds are usually off by 0.1 eV for each of its atoms, and seldom by over 0.3. Alloys and other metal-rich compounds of W are left out in r²SCAN+U, and one of them might lower the mixture.", "The magnetic order is undecided, since the lowest states are too close to rank with confidence.", "The electrons with a U may settle in several states, and this is the lowest that a search found in this cell."]}, "run_times": {"this_property": ["r²SCAN+U single point with electric field gradients (18 atoms, 150 k-points, spin-polarised): 22 s on 16 vCPUs (Intel Xeon)."]}}